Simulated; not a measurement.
{"formula": "Ti5NiPd4", "space_group": "P4/mmm", "property": "magnetic ordering temperature, exchange couplings and magnons", "method": {"name": "r²SCAN linear response, with a classical Monte Carlo", "program": "The DFT code and UppASD 6.0.2"}, "notes": ["The spins are turned slightly, with all the electrons free to relax, and the energy is mapped on E = −Σ J e·e over pairs of unit vectors, so a positive J favours parallel spins.", "The model leaves out anisotropy, which can hold a collinear order against a small gain.", "The Curie–Weiss temperature is much rougher than an ordering temperature, and can have the wrong sign where couplings compete.", "A coupling's neighbours are the number of such pairs that an atom of its first site has, on average.", "An element's sites are numbered as they come in the structure.", "The remaining notes are on the crystal's structure and ground state.", "r²SCAN can give a metal moments that are too large, or that the real one lacks, and can choose the wrong order."], "caution": "Some of these results are doubtful; see the notes after them.", "values": {"curie_temperature_K": null, "mean_field_temperature_K": null, "curie_weiss_temperature_K": 230, "model_keeps_the_order": false, "magnon_bandwidth_meV": null, "mean_spins_with_what_they_induce_μB": {"Ti1": 0.8, "Ti2": 0.82, "Ti3": 0.73, "Ni": 0.37}, "chief_couplings": [{"pair": "Ti3–Ni", "distance_Å": 2.6, "neighbours": 4, "spins": "parallel", "J_meV": 4.6}, {"pair": "Ti1–Ti1", "distance_Å": 2.83, "neighbours": 4, "spins": "parallel", "J_meV": 25.4}, {"pair": "Ti1–Ti1", "distance_Å": 4.0, "neighbours": 4, "spins": "parallel", "J_meV": -5.4}, {"pair": "Ti2–Ti2", "distance_Å": 2.83, "neighbours": 4, "spins": "parallel", "J_meV": 26.5}, {"pair": "Ti2–Ti2", "distance_Å": 4.0, "neighbours": 4, "spins": "parallel", "J_meV": -5.7}, {"pair": "Ti3–Ti3", "distance_Å": 2.83, "neighbours": 4, "spins": "parallel", "J_meV": 21.6}, {"pair": "Ti3–Ti3", "distance_Å": 3.34, "neighbours": 1, "spins": "parallel", "J_meV": -3.5}, {"pair": "Ti3–Ti3", "distance_Å": 4.0, "neighbours": 4, "spins": "parallel", "J_meV": -3.2}, {"pair": "Ni–Ni", "distance_Å": 2.83, "neighbours": 4, "spins": "parallel", "J_meV": 1.8}, {"pair": "Ti1–Ti2", "distance_Å": 3.85, "neighbours": 2, "spins": "opposed", "J_meV": -3.5}, {"pair": "Ti2–Ti3", "distance_Å": 4.79, "neighbours": 4, "spins": "opposed", "J_meV": 1.1}]}, "structure": {"cell": {"a": 2.828, "c": 18.769}, "sites": [["Ti", "1a", 0, 0, 0], ["Ti", "2g", 0, 0, 0.2054], ["Ti", "2g", 0, 0, 0.4111], ["Ni", "1d", 0.5, 0.5, 0.5], ["Pd", "2h", 0.5, 0.5, 0.1029], ["Pd", "2h", 0.5, 0.5, 0.3081]], "relaxed_in": "r²SCAN", "starting_structure": "a calculated one from the Alexandria database"}, "ground_state": {"method": "r²SCAN", "program": "dft", "energy_above_hull_meV_per_atom": 26, "magnetic_order": "ferrimagnetic", "kind_of_order_is_decided_in_this_method": false}, "notes_on_the_results": {"notes": ["In this calculation it is a metal.", "All of one atom's couplings add up to: Ti1 +72.3, Ti2 +73.9, Ti3 +75.7, Ni +29.8 meV. In such a sum each counts as positive where it favours this order. The model fades them out between 12 and 24 Å, and each sum is of the faded ones, though the chief couplings are given whole. Couplings that aren't listed change these sums markedly. In the model, parallel spins lie 5.0 meV per spin above this order, with the structure held.", "Cooled in UppASD, the model ends in a spiral or canted state, 0.66 meV per spin below this order. That gain is 1.9% of the cooled state's energy. In that state the Ti2–Ti2 pairs at 2.83 Å that are parallel in this order have a mean cosine of +0.90, and the Ti3–Ti3 pairs at 2.83 Å that are parallel in this order have a mean cosine of +0.88.", "In a classical Monte Carlo (UppASD) the cooled state orders at 88 K, against 279 K in mean field. Since that state isn't the collinear order that was calculated, neither of its temperatures is given as a value. Couplings from small turns may not hold so far from the calculated order, so they suggest only that turning some spins would lower it. Moments this small change their size as they turn, which the model leaves out, so the temperatures may be wrong by a factor of two or more. In a ferrimagnet the Curie–Weiss temperature describes only the susceptibility far above the transition, and says little about the transition itself.", "The response is on a k-mesh of 867 points, with a smearing of 0.1 eV.", "A metal's distant couplings converge slowly. In our test on 142 metals of up to 16 atoms, by the force theorem, a k-mesh 1.5 times as fine, with the couplings faded out by 36 Å, changed the mean-field temperature by a median 1%. It changed those stiffnesses and magnon speeds that we would give as values by a median 3%, and one in ten by over 14%, and it reversed the order's stability against small turns in 9 of the metals.", "The remaining notes are on the crystal's structure and ground state.", "The magnetic order is undecided, since the lowest states are too close to rank with confidence."]}, "run_times": {"this_property": ["r²SCAN single point (10 atoms, 98 k-points, spin-polarised, light settings): 12 s on 4 vCPUs (AMD EPYC).", "r²SCAN single point with exchange couplings (10 atoms, 867 k-points, spin-polarised): 19 min on 16 vCPUs (Intel Xeon).", "UppASD, classical Heisenberg Monte Carlo temperature scan with the model's ground state (6 spins and 6,903 couplings per cell, supercells of some thousands of spins): 18 min on 4 vCPUs (AMD EPYC).", "Together these used 6.3 vCPU-hours."]}}